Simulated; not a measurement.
{"material": "P2₁/m MoTe₂(001) on Pnnm Zr₂Se(010)", "family": "joints between two conductors", "design": {"substrate": "Zr2Se", "film": "MoTe2 P2_1/m", "fit": 1}, "method": "One abrupt interface between two stoichiometric slabs in vacuum, at 0 K, with the film strained to the substrate. Indices are on the axes of each space group's standard setting. Each crystal was relaxed beforehand in r²SCAN+rVV10 in VASP. The learned potential PET-MAD ranked its faces and endings, and with D3 chose the arrangement, and but for magnetic metals and some other magnets set the film's thinning and inner displacements and each slab's far face, which DFT holds as they are. r²SCAN+rVV10 in our DFT code (PAW, 480 eV, dipole correction) relaxed up to 6 Å on each side of the interface, and the same atoms of each slab alone, for up to three pairs of endings. The values are those of the pair with the highest work of separation less the cost of its two cuts, which is the potential's less what the bare slabs gain in DFT.", "check_against_measurements": {"summary": "The works were compared with published values for 30 pairs. The 6 pairs of solid elements, whose values rest on estimated surface energies, were 0.27 J/m² off (root mean square), but the 24 of a metal on a carbide, nitride or boride, mostly measured as liquid drops and then raised by 28% (the median by which the solid metals' calculated surface energies exceed their liquids' measured surface tensions), were 1.3 J/m² too high on average, and their differences hardly beat predicting none (1.15 against 1.26 J/m²). The work functions of 41 faces, nearly all of elements, were 0.31 eV off, and 0.11 eV too low on average. Works between other compounds, and the distance, are unchecked. About a fifth of the library was added after this comparison: most of its magnets, ordered alloys and semimetals, every crystal of over 24 atoms, and those with Pr, Nd or a noble gas.", "properties": {"work of separation": {"bar": "missed, with an error in a change of 1.18 J/m², against a bar of 0.45 and 1.44 for predicting no change", "least_change_taken_as_resolved": "1.45 J/m²"}, "contact potential": {"bar": "missed, with an error in a change of 0.41 eV, against a bar of 0.30 and 0.82 for predicting no change", "least_change_taken_as_resolved": "0.45 eV"}}}, "warnings": ["Only those faces of Zr₂Se that have small cells were tried, so it may have one of lower energy.", "Nothing tests how far the two crystals would react in time, or whether this interface could be grown. Other faces, endings or oxygen contents can give very different values."], "caution": "Some of these results are doubtful; see the notes after them.", "substrate": {"formula": "Zr2Se", "space_group": "Pnnm", "lattice_lengths_A": [12.661, 15.819, 3.618], "face": "(010)", "cells_in_the_ending": 1, "outer_planes_before_relaxing": "ZrSe, Zr₂ at 0.7 Å, ZrSe at 1.4 Å, Se at 2.3 Å", "on_the_relaxed_bare_face": "each element's outermost atom lies at a depth of 0.0 Å for Se and 0.1 Å for Zr", "bare_work_function_eV": 3.75}, "film": {"formula": "MoTe2", "space_group": "P2_1/m", "lattice_lengths_A": [6.331, 3.497, 14.167], "face": "(001)", "cells_in_the_ending": 1, "outer_planes_before_relaxing": "Te, Te at 0.6 Å, Mo₂ at 2.1 Å", "on_the_relaxed_bare_face": "each element's outermost atom lies at a depth of 0.0 Å for Te and 1.9 Å for Mo", "note": "The lattice lengths are the unstrained crystal's, and the bare levels the strained film's.", "bare_work_function_eV": 4.73}, "fit": "2 cells of MoTe₂(001) on 1 of Zr₂Se(010), with [010] along [001], in 45.8 Å² and 60 atoms; the film is strained by +3.5% and +0.0% in the plane and −2.6% along its normal", "values": {"work_of_separation_J_per_m2": 1.61, "shortest_distance_across_A": 2.9, "contact_potential_eV": 0.98}, "standard_errors": {"contact_potential_eV": 0.01}, "definitions": {"work_of_separation_J_per_m2": "The energy to part the interface into two relaxed slabs, with the film still strained.", "shortest_distance_across_A": "The shortest distance between an atom of the substrate and one of the film.", "contact_potential_eV": "The film's work function less the substrate's, on the bare faces that join.", "standard_errors": "Rough allowances for tied endings, a field in a slab, charge in r²SCAN's bands or a semimetal's gap on the k-mesh. They aren't statistical, and leave out the method's own error."}, "search": ["the learned potential PET-MAD, with D3's dispersion, relaxed 96 placings of 6 pairs of endings, and has a work of separation of 1.79 J/m² for this one", "Zr₂Se ends, before relaxing and in one cell of its face, in ZrSe, Zr₂ at 0.7 Å, ZrSe at 1.4 Å, Se at 2.3 Å", "MoTe₂ ends, before relaxing and in one cell of its face, in Te, Te at 0.6 Å, Mo₂ at 2.1 Å"], "other_endings": ["in the same DFT with MoTe₂ ending in another arrangement of the same planes, which ranks 0.00 J/m² behind: contact potential +1.01 eV and work of separation 1.61 J/m², with a bare work function of 4.75 eV for MoTe₂ and Te–Zr nearest across (its joined cell's furthest atom, of Zr, moved 0.33 Å)", "in the same DFT with Zr₂Se ending in Se, Zr at 0.6 Å, Zr₂Se at 1.1 Å, Zr at 2.0 Å, which ranks 0.54 J/m² behind: contact potential +0.94 eV and work of separation 1.07 J/m², with a bare work function of 3.79 eV for Zr₂Se and Te–Se nearest across (its joined cell's furthest atom, of Te, moved 0.80 Å)", "another pair of endings ties with the first, in this ranking or in the potential's alone, so its values could have come first"], "bonding": "shortest distance across 2.90 Å (Te–Zr, the film's atom first); contacts within 1.17 times their covalent radii and 0.7 Å of both atoms' shortest: Te–Zr 17.5 per nm² at 2.90–3.14 Å", "structure": {"cell_A": [[3.618, 0.0, 0.0], [0.0, 12.661, 0.0], [0.0, 0.0, 40.96]], "symbols": "Se Zr Zr Se Zr Zr Zr Zr Se Zr Zr Se Zr Se Zr Zr Se Zr Se Zr Zr Se Zr Zr Zr Zr Se Zr Zr Se Zr Se Zr Zr Se Zr Te Te Mo Mo Te Te Te Te Mo Mo Te Te Te Te Mo Mo Te Te Te Te Mo Mo Te Te", "substrate_atoms": 36, "positions_from_the_learned_potential_A": [[3.61, 10.35, 6.74], [0.0, 0.29, 7.54], [1.8, 5.26, 7.86], [0.0, 3.14, 7.76], [3.62, 7.89, 7.91], [1.81, 10.76, 8.77], [1.81, 1.88, 9.46], [3.62, 4.74, 10.26], [0.0, 9.41, 10.37], [1.81, 7.35, 10.31], [3.62, 12.24, 10.85], [0.0, 2.31, 11.5], [1.81, 10.12, 12.3], [1.81, 5.33, 12.35], [0.0, 7.32, 12.98], [1.81, 0.99, 13.08], [0.0, 11.66, 13.71], [0.0, 3.79, 13.77], [1.81, 8.64, 14.59], [1.81, 5.92, 15.24], [0.0, 1.06, 15.71], [1.81, 3.11, 15.72], [1.81, 11.11, 15.77], [0.0, 8.26, 16.58], [3.62, 4.43, 17.31], [1.81, 1.53, 18.19], [1.81, 9.57, 18.23], [0.0, 11.63, 18.39], [1.81, 6.75, 18.54], [1.81, 3.99, 19.31], [0.0, 9.04, 20.27], [0.0, 1.06, 20.34], [1.81, 11.85, 21.19], [0.0, 5.43, 20.66], [1.81, 7.32, 21.31], [1.81, 2.7, 21.66], [3.62, 6.61, 34.22], [1.81, 9.8, 33.63], [1.81, 5.97, 32.3], [3.61, 8.26, 32.09], [3.61, 4.41, 30.8], [1.8, 7.62, 30.17], [1.81, 4.82, 27.47], [0.0, 8.27, 26.9], [3.62, 5.64, 25.64], [1.81, 9.73, 25.26], [1.81, 7.21, 24.35], [3.62, 10.2, 23.09], [3.62, 0.28, 34.22], [1.81, 3.47, 33.63], [1.81, 12.3, 32.3], [3.61, 1.92, 32.09], [3.61, 10.74, 30.8], [1.8, 1.28, 30.17], [1.81, 11.4, 27.31], [0.0, 1.79, 26.73], [0.0, 11.94, 25.35], [1.81, 3.27, 25.22], [1.81, 0.8, 23.82], [0.0, 4.25, 23.32]], "relaxed_positions_A": [[3.61, 10.35, 6.74], [0.0, 0.29, 7.54], [1.8, 5.26, 7.86], [0.0, 3.14, 7.76], [3.62, 7.89, 7.91], [1.81, 10.76, 8.77], [1.81, 1.88, 9.46], [3.62, 4.74, 10.26], [0.0, 9.41, 10.37], [1.81, 7.35, 10.31], [3.62, 12.24, 10.85], [0.0, 2.31, 11.5], [1.81, 10.12, 12.3], [1.81, 5.33, 12.35], [0.0, 7.32, 12.98], [1.81, 0.99, 13.08], [0.0, 11.66, 13.71], [0.0, 3.79, 13.77], [1.81, 8.64, 14.59], [1.81, 5.92, 15.24], [0.0, 1.06, 15.71], [1.81, 3.11, 15.72], [1.81, 11.11, 15.77], [-0.0, 8.28, 16.58], [3.62, 4.4, 17.32], [1.81, 1.55, 18.19], [1.81, 9.58, 18.24], [-0.0, 11.63, 18.38], [1.81, 6.77, 18.57], [1.81, 4.01, 19.32], [-0.0, 9.07, 20.3], [-0.0, 1.06, 20.3], [1.81, 11.82, 21.18], [-0.0, 5.41, 20.76], [1.81, 7.34, 21.31], [1.81, 2.66, 21.65], [3.62, 6.72, 34.4], [1.81, 9.91, 33.81], [1.81, 6.09, 32.48], [3.62, 8.37, 32.27], [3.62, 4.53, 30.98], [1.81, 7.73, 30.35], [1.81, 4.8, 27.56], [-0.0, 8.23, 26.94], [3.62, 5.58, 25.69], [1.81, 9.68, 25.32], [1.81, 7.15, 24.4], [3.62, 10.18, 23.16], [3.62, 0.39, 34.4], [1.81, 3.58, 33.81], [1.81, 12.42, 32.48], [3.62, 2.04, 32.27], [3.62, 10.86, 30.98], [1.81, 1.4, 30.35], [1.81, 11.39, 27.33], [-0.0, 1.75, 26.77], [-0.0, 11.9, 25.36], [1.81, 3.28, 25.32], [1.81, 0.75, 23.84], [-0.0, 4.18, 23.38]], "largest_force_eV_per_A": 0.039}, "notes_on_the_results": {"warnings": ["MoTe₂ has few states at its Fermi level, which its faces, strain or doping can therefore move, and it's calculated without spin–orbit coupling."]}, "run_times": ["structure search with the learned potential PET-MAD and D3 (60 atoms): 201 s on 16 vCPUs (AMD EPYC).", "r²SCAN+rVV10 relaxation of a slab in our DFT code, 7 runs (24 to 60 atoms): 27 to 241 s each on 16 vCPUs (AMD EPYC, Intel Xeon).", "r²SCAN+rVV10 single point of a slab in our DFT code, 3 runs (60 atoms): 188 to 205 s each on 60 vCPUs (AMD EPYC, Intel Xeon).", "r²SCAN+rVV10 single point of a slab in our DFT code, 4 runs (24 to 36 atoms): 57 to 204 s each on 16 vCPUs (AMD EPYC, Intel Xeon)."]}